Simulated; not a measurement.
{"formula": "CuCrO2", "space_group": "R-3m", "property": "the electronic and static permittivities, Born charges and optical vibrations at Γ", "method": {"name": "the dielectric response, starting from the crystal as relaxed in LDA", "program": "our DFT code", "run_in": "LDA", "as_run": ["Our DFT code calculated the response to a field and the vibrations at Γ by perturbation theory in LDA, for the relaxed crystal, in its magnetic order and averaged over that order's domains."], "by_quantity": ["birefringence: LDA, of the electrons alone, at long wavelengths; in size", "refractive index: LDA, of the electrons alone, at long wavelengths"], "in_general": "Perturbation theory gives the electronic permittivity and, except in most magnets, the Born charges. Where it can't take the ground state's functional, another stands in. Harmonic vibrations give the ions' part. Against measurements, r²SCAN's electronic permittivity was typically 5% off (HSE06's 2%), at worst 31% high or 66% low, and the top frequency 3%. Across 120 crystals, r²SCAN's static permittivity was typically 4% off below 20, and 21% above. Our DFT code gives the electrons' response and force constants. A repeat uses VASP. Our own scripts take slopes where runs give only forces or Berry phases, impose symmetry and sum rules, find the modes, and apply Gonze and Lee's formulas.", "caveats": ["In our tests r²SCAN's ε∞ was 7% above measurement in GaAs, but 29% in Cu₂O, whose band edge has d states."]}, "notes": ["Our DFT code calculated the response to a field and the vibrations at Γ by perturbation theory in LDA, for the relaxed crystal, in its magnetic order and averaged over that order's domains."], "caution": "Some of these results are doubtful; see the notes after them.", "values": {"electronic_permittivity": 12.07, "static_permittivity": 14.6, "refractive_index": 3.474, "birefringence": 0.372, "lowest_optical_vibration_at_Γ_in_cm⁻¹": 143, "highest_vibration_at_Γ_without_the_longitudinal_shift_in_cm⁻¹": 732, "highest_vibration_at_Γ_with_the_longitudinal_shift_in_cm⁻¹": 761}, "structure": {"cell": {"a": 2.808, "c": 17.308}, "sites": [["Cu", "3a", 0, 0, 0], ["Cr", "3b", 0, 0, 0.5], ["O", "6c", 0, 0, 0.1049]], "relaxed_in": "LDA", "starting_structure": "a measured one from the Crystallography Open Database"}, "notes_on_the_results": {"notes": ["Electronic permittivity ε∞, with the ions held: 12.91 in the plane of a and b and 10.38 along c, with a mean of 12.07. Well below the gap and above the vibrations, the mean gives a refractive index of 3.474, and the birefringence is 0.372, with the lower index for a field along c. In LDA, whose gaps are usually too narrow, the least direct gap is only 1.00 eV, so the index and the figures that follow from it may be too large. In our tests r²SCAN's ε∞ was 7% above measurement in GaAs, but 29% in Cu₂O, whose band edge has d states.", "Born charges in e, as means over directions: Cu +0.97 (principal values +0.74, +0.74 and +1.41), Cr +2.75 (principal values +1.59, +3.33 and +3.33), O −1.86 (principal values −2.03, −2.03 and −1.50).", "Static permittivity, with the ions free and the cell held: 16.3 in the plane of a and b and 11.2 along c, with a mean of 14.6. Of the 2.55 that the ions add to the mean, 2.15 comes from the vibration at 534 cm⁻¹ (kinetic energy 67% O and 33% Cr) and 0.28 from that at 732 cm⁻¹ (77% O and 15% Cr). The lowest vibration that adds 0.1 or more is at 143 cm⁻¹ (57% Cu, 32% Cr and 12% O), and adds 0.12. The polar vibrations' mean frequency, weighted by what each adds and taken over inverse squares, is 425 cm⁻¹.", "Optical vibrations at Γ, without the longitudinal shift, in cm⁻¹: 143* (×2), 397*, 459 (×2), 534* (×2), 699, 732*. Those marked * are infrared-active. The lowest one's kinetic energy is 57% Cu, 32% Cr and 12% O, and the highest one's 77% O and 15% Cr. With the field that a long polar wave brings, the highest frequency in any direction is 761 cm⁻¹."], "on_the_method": {"caveats": ["In LDA, whose gaps are usually too narrow, the least direct gap is only 1.00 eV, so the index and the figures that follow from it may be too large."]}}, "run_times": {"this_calculation": ["Our DFT code, LDA DFPT Γ-point phonons, permittivity and Born charges with their ground state (16 atoms, 150 k-points, 800-point k-mesh for the field's response in a reduced basis, spin-polarised): 15 min on 16 vCPUs (Intel Xeon)."]}}